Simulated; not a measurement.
{"formula": "BiGa2SbO8", "space_group": "Cmmm", "property": "spin–orbit splittings at the band edges", "method": {"name": "r²SCAN with spin–orbit coupling", "program": "dft", "known_error": "In our tests on 11 semiconductors with no atom heavier than tellurium, r²SCAN's split-off energies were typically 5% under the measured ones (in Carrier and Wei, arXiv:cond-mat/0403409), while its gaps are usually too narrow, and its spin splittings have had only one test against measurement (Sakano et al., arXiv:1205.3005)."}, "notes": ["The bands, and so the gap, were made self-consistent with spin–orbit coupling, with no atom moved.", "The crystal has an inversion, which with time reversal keeps every level twofold, so no band's spins are split."], "values": {"r²SCAN_gap_without_the_coupling_eV": 0.58, "r²SCAN_gap_with_the_coupling_eV": 0.62, "valence_top_at": "Γ", "conduction_bottom_at": "Γ", "valence_spin_splitting_meV": 0, "valence_spin_splitting_coefficient_α_eV_Å": 0, "conduction_spin_splitting_meV": 0, "conduction_spin_splitting_coefficient_α_eV_Å": 0}, "structure": {"cell": {"a": 6.463, "b": 6.634, "c": 6.288}, "sites": [["Bi", "2a", 0, 0, 0], ["Ga", "4l", 0, 0.5, 0.2572], ["Sb", "2d", 0, 0, 0.5], ["O", "4g", 0.3171, 0, 0], ["O", "4h", 0.305, 0, 0.5], ["O", "8n", 0, 0.1999, 0.2624]], "relaxed_in": "r²SCAN", "starting_structure": "a calculated one from the Alexandria database"}, "ground_state": {"method": "r²SCAN", "program": "dft", "energy_above_hull_meV_per_atom": 60, "magnetic_order": "none"}, "notes_on_the_results": {"notes": ["Without the coupling, neither edge is a threefold level that lies clear of the other bands, so no split-off energy is given.", "The remaining notes are on the crystal's structure and ground state.", "At its size, the gap in r²SCAN is typically 20 to 40% too narrow, by our tests, and can be under half the real one."]}, "run_times": {"this_property": ["r²SCAN+SOC single point with band energies (12 atoms, 108 k-points, with a search for the band edges over many further k-points): 9 s on 16 vCPUs (AMD EPYC)."]}}